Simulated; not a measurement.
{"molecule": "Rh(C5Me5)(CO)", "what": "How carbonyl(pentamethylcyclopentadienyl)rhodium ionises, takes up an electron and breaks into ions, in the gas", "formula": "C11H15ORh", "ligands": {"C5Me5": "pentamethylcyclopentadienyl", "CO": "carbonyl"}, "about": "Each species is calculated as one molecule in vacuum, in its lowest form found. Molecules are chosen to fill series, and some have never been made.", "series": ["The ions of Rh(CO)X, in the gas", "The ions of Rh(C5Me5)L (L neutral), in the gas", "The ions of Rh(C5Me5)(CO)ₙ, in the gas", "Ions by the loss of X from Rh(CO)X, in the gas", "Ions by the loss of C5Me5 from Rh(C5Me5)L (L neutral), in the gas", "Ions by the loss of C5Me5 from Rh(C5Me5)(CO)ₙ, in the gas", "Ions by the loss of CO from Rh(CO)X, in the gas", "Ions by the loss of L from Rh(C5Me5)L (L neutral), in the gas"], "method": {"program": "PySCF 2.15.1, with density fitting. Our own code converges most of its orbitals, by direct minimisation, moves the atoms, and does some of its sums in a faster order.", "structures": "Relaxed in ωB97X-D3(BJ) and def2-TZVP (def2-SVP on C and H past 12 atoms), with core potentials beyond Kr, and with diffuse s and p functions for an anion. Differences of its forces gave the harmonic vibrations. Hirshfeld's charges and spins rest on spherical, spin-restricted Hartree–Fock atoms in their ground configurations, with fractional fillings.", "search": "A neutral's shapes, conformers and spins were searched with the learned potential OrbMol-v2, and then with DFT. Each ion was relaxed in its likely spins, first in def2-SVP, from the neutral's structure, from forms that the potential proposed and, with up to 8 atoms, from stretched and bent ones. It's the lowest form that any start reached, even if its bonds changed. Other isomers weren't searched for, and may lie lower.", "energies": "Differences of single points on those structures, with all electrons and scalar relativity (X2C), in x2c-TZVPPall with diffuse s, p and d functions (on H, x2c-TZVPall with a diffuse s). Each electronic state is the lowest found in ωB97X-D3(BJ), and the other methods start from it. Open shells are unrestricted, and so is a singlet where that was found to lower it. The main method is ωB97M-V, whose VV10 term is added after convergence, and B2GP-PLYP is a double hybrid. Each species has the spin that is lowest in ωB97M-V, unless all three other functionals put another lower. PBE0, and r²SCAN more so, tend to spread a hole or an extra electron too widely, which makes such ions too stable. An anion counts only if it holds its electron, in ωB97M-V and at its own structure, since the energy of one that doesn't depends on the basis.", "shared_terms": "Every method's value includes the same spin–orbit shift, from two-component X2C with Boettger's screening, in a split-valence basis, with 30% exact and 70% non-collinear Slater exchange, whose spin part is scaled where a transition metal's spin would otherwise change. In tests that scaling itself lowered a state by up to 0.14 eV (2% of an ionisation energy), and which states had it isn't recorded. The shift can also miss much of a degenerate level's lowering, which matters most in small radicals of heavy metals. Adiabatic values and thresholds are for 0 K, with the same unscaled zero-point energies. Vertical ones have none. An affinity is positive where the anion lies below the neutral.", "neutrals_whose_search_was_refined_in_PBE0-D3(BJ)_in_dft": ["Rh(C5Me5)(CO)", "C5Me5", "Rh(C5Me5)", "CO"]}, "checks_against_measurements": ["On 24 measured vertical ionisation energies of transition metals' compounds (d⁰ and d¹⁰ halides and oxides, metallocenes and two carbonyls), ωB97M-V is off by a mean of 0.22 eV (2.3%), which passes the limit of 5% that was set beforehand, as do its trends. It had no case like this one, so this counts as unchecked.", "On 23 measured adiabatic ionisation energies of transition metals' compounds (small oxides, carbonyls, Cp compounds and three monofluorides), ωB97M-V is off by a mean of 0.22 eV (2.9%), which passes the limit of 5% that was set beforehand, as do its trends. It had no case like this one, so this counts as unchecked.", "On 36 measured adiabatic electron affinities of transition metals' compounds (mostly oxides and carbonyls, with only two halides), ωB97M-V is off by a mean of 0.20 eV (9.8%), which passes the limit of 12% that was set beforehand, as do its trends. It had no case like this one, so this counts as unchecked.", "On 14 measured vertical detachment energies (two thirds of them of metal halides' closed-shell anions), ωB97M-V is off by a mean of 0.13 eV (2.7%), but that is too few to judge. It gave no value for 1 more. Its mean signed error is -2.0%, and its largest is 0.22 eV. Its differences between related molecules are 17% off, and 5 of the 5 that are clearly not zero have the right sign. The other methods' mean errors are PBE0-D3(BJ) 11.1% on 14, r²SCAN-D4 15.0% on 14, B2GP-PLYP-D3(BJ) 5.4% on 14, CCSD(T) 1.2% on 14.", "On 16 measured thresholds of dissociative ionisation (of halomethanes, three hydrides and three carbonyls), ωB97M-V is off by a mean of 0.25 eV (2.1%), which passes the limit of 3% that was set beforehand, as do its trends. It had no case like this one, so this counts as unchecked.", "Vertical affinities and the other thresholds have no check of their own."], "check_of_the_search": "120 of these molecules, of up to 25 atoms, were drawn at random and calculated again from other starts, with twice the search. Of 63 main-group ones, 59 kept their ionisation energies and adiabatic affinity within 0.05 eV (about 0.5% of an ionisation energy), and in 1 a value changed by over 0.2 eV or only one search found the ion. Of 57 with a transition metal, 54 kept their ionisation energies and adiabatic affinity within 0.05 eV (about 0.5% of an ionisation energy), and in none a value changed by over 0.2 eV or only one search found the ion.", "check_in_a_second_code": "Psi4 1.11 repeated ωB97M-V's single points for 56 small molecules drawn at random, from its own first guess and with no search for the electronic state. Of 99 adiabatic ionisation energies and affinities, 88 agree within 0.02 eV (about 0.2% of an ionisation energy, or 1% of an affinity), and 9 differ by over 0.1 eV. In 8 of those Psi4's total energies are the higher, as they would be if it stopped in a higher state. The median difference is 0.3 meV. ", "doubts": ["Some of these results are doubtful; see the notes after them."], "ionisation": {"vertical_ionisation_energy": {"eV": {"ωB97M-V": 6.21, "PBE0-D3(BJ)": 6.11, "r²SCAN-D4": 6.04, "B2GP-PLYP-D3(BJ)": 6.21}, "agreement": "They agree on its sign, and span 0.17 eV (3% of ωB97M-V's).", "of_which_eV": {"spin–orbit": 0.0}}, "adiabatic_ionisation_energy": {"eV": {"ωB97M-V": 5.94, "PBE0-D3(BJ)": 5.9, "r²SCAN-D4": 5.91, "B2GP-PLYP-D3(BJ)": 6.06}, "agreement": "They agree on its sign, and span 0.16 eV (3% of ωB97M-V's).", "of_which_eV": {"zero-point": 0.01, "spin–orbit": 0.0}}, "the_ion's_relaxation_from_the_neutral's_structure_in_ωB97M-V_eV": -0.28, "the_orbital_that_is_emptied_in_ωB97M-V": {"percent_on": {"C 2p": 47, "Rh 4d": 41, "O 2p": 5, "H 1s": 4}, "rms_radius_Å": 2.0, "without_that_electron_it_is_a": "doublet"}}, "attachment": {"vertical_electron_affinity": {"eV": {"ωB97M-V": 0.8, "PBE0-D3(BJ)": 0.85, "r²SCAN-D4": 0.97, "B2GP-PLYP-D3(BJ)": 1.0}, "agreement": "They agree on its sign, and span 0.20 eV (25% of ωB97M-V's).", "of_which_eV": {"spin–orbit": -0.01}}, "adiabatic_electron_affinity": {"eV": {"ωB97M-V": 1.2, "PBE0-D3(BJ)": 1.24, "r²SCAN-D4": 1.37, "B2GP-PLYP-D3(BJ)": 1.32}, "agreement": "They agree on its sign, and span 0.17 eV (14% of ωB97M-V's).", "of_which_eV": {"zero-point": 0.07, "spin–orbit": 0.0}}, "anion's_vertical_detachment_energy": {"eV": {"ωB97M-V": 1.55, "PBE0-D3(BJ)": 1.49, "r²SCAN-D4": 1.5, "B2GP-PLYP-D3(BJ)": 1.77}, "agreement": "They agree on its sign, and span 0.28 eV (18% of ωB97M-V's)."}, "the_ion's_relaxation_from_the_neutral's_structure_in_ωB97M-V_eV": -0.33, "the_extra_electron's_orbital_in_the_relaxed_anion_in_ωB97M-V": {"percent_on": {"Rh 4d": 40, "C 2p": 32, "Rh 5s": 18}, "rms_radius_Å": 2.0, "note": "One of the two states is a broken-symmetry singlet, which can make this orbital too local.", "without_that_electron_it_is_a": "singlet"}}, "breaking": {"a_threshold_is": "The least energy that an electron has to bring, for two parts at rest in their lowest forms. An ion can appear later than that, since no barrier or rate of breaking is calculated, and attachment happens only at the molecule's resonances, which aren't calculated either. A negative threshold means that the step gives out energy. To break a bond into neutrals or an ion pair, an electron usually has to excite the molecule first, which can take several eV more than the energy given. Only the breaks that are listed were calculated, and another, such as one within a ligand or the loss of H2 or HX, may need less.", "breaks": [{"parts": [{"species": "Rh(CO)", "name": "carbonylrhodium", "spins": {"Rh(CO)": "doublet", "Rh(CO)⁺": "triplet", "Rh(CO)⁻": "singlet"}, "in_ωB97M-V_eV": {"adiabatic ionisation energy": 7.68, "adiabatic electron affinity": 0.85}}, {"species": "C5Me5", "name": "pentamethylcyclopentadienyl radical", "spins": {"C5Me5": "doublet", "C5Me5⁺": "triplet", "C5Me5⁻": "singlet"}, "in_ωB97M-V_eV": {"adiabatic ionisation energy": 6.84, "adiabatic electron affinity": 1.26}}], "thresholds": [{"bond dissociation energy at 0 K": "Rh(C5Me5)(CO) → Rh(CO) + C5Me5", "eV": {"ωB97M-V": 2.77, "PBE0-D3(BJ)": 2.83, "r²SCAN-D4": 2.99, "B2GP-PLYP-D3(BJ)": 3.31}, "agreement": "They agree on its sign, and span 0.54 eV (19% of ωB97M-V's).", "of_which_eV": {"zero-point": -0.14, "spin–orbit": -0.06}}, {"dissociative ionisation": "e⁻ + Rh(C5Me5)(CO) → Rh(CO)⁺ + C5Me5 + 2 e⁻", "eV": {"ωB97M-V": 10.45, "PBE0-D3(BJ)": 10.63, "r²SCAN-D4": 10.93, "B2GP-PLYP-D3(BJ)": 11.28}, "agreement": "They agree on its sign, and span 0.83 eV (8% of ωB97M-V's).", "of_which_eV": {"zero-point": -0.14, "spin–orbit": -0.05}, "dissociation_energy_of_Rh(C5Me5)(CO)⁺_into_these_in_ωB97M-V_eV": 4.52}, {"dissociative ionisation": "e⁻ + Rh(C5Me5)(CO) → Rh(CO) + C5Me5⁺ + 2 e⁻", "eV": {"ωB97M-V": 9.61, "PBE0-D3(BJ)": 9.53, "r²SCAN-D4": 9.6, "B2GP-PLYP-D3(BJ)": 10.02}, "agreement": "They agree on its sign, and span 0.49 eV (5% of ωB97M-V's).", "of_which_eV": {"zero-point": -0.12, "spin–orbit": -0.06}, "dissociation_energy_of_Rh(C5Me5)(CO)⁺_into_these_in_ωB97M-V_eV": 3.68}, {"dissociative attachment": "e⁻ + Rh(C5Me5)(CO) → Rh(CO)⁻ + C5Me5", "eV": {"ωB97M-V": 1.92, "PBE0-D3(BJ)": 1.66, "r²SCAN-D4": 1.58, "B2GP-PLYP-D3(BJ)": 1.72}, "agreement": "They agree on its sign, and span 0.34 eV (18% of ωB97M-V's).", "of_which_eV": {"zero-point": -0.14, "spin–orbit": 0.02}, "dissociation_energy_of_Rh(C5Me5)(CO)⁻_into_these_in_ωB97M-V_eV": 3.12}, {"dissociative attachment": "e⁻ + Rh(C5Me5)(CO) → Rh(CO) + C5Me5⁻", "eV": {"ωB97M-V": 1.51, "PBE0-D3(BJ)": 1.64, "r²SCAN-D4": 1.83, "B2GP-PLYP-D3(BJ)": 1.99}, "agreement": "They agree on its sign, and span 0.48 eV (32% of ωB97M-V's).", "of_which_eV": {"zero-point": -0.18, "spin–orbit": -0.06}, "dissociation_energy_of_Rh(C5Me5)(CO)⁻_into_these_in_ωB97M-V_eV": 2.71}, {"ion pair": "e⁻ + Rh(C5Me5)(CO) → Rh(CO)⁻ + C5Me5⁺ + e⁻", "eV": {"ωB97M-V": 8.76, "PBE0-D3(BJ)": 8.36, "r²SCAN-D4": 8.19, "B2GP-PLYP-D3(BJ)": 8.44}, "agreement": "They agree on its sign, and span 0.57 eV (7% of ωB97M-V's).", "of_which_eV": {"zero-point": -0.12, "spin–orbit": 0.02}}]}, {"parts": [{"species": "Rh(C5Me5)", "name": "(pentamethylcyclopentadienyl)rhodium", "spins": {"Rh(C5Me5)": "triplet", "Rh(C5Me5)⁺": "doublet", "Rh(C5Me5)⁻": "quartet"}, "in_ωB97M-V_eV": {"adiabatic ionisation energy": 5.59, "adiabatic electron affinity": 0.49}}, {"species": "CO", "name": "carbon monoxide", "spins": {"CO": "singlet", "CO⁺": "doublet"}, "in_ωB97M-V_eV": {"adiabatic ionisation energy": 14.21}, "notes": ["No form of CO⁻ was found that holds its electron and lies less than 1 eV above CO, in ωB97X-D3(BJ) and without zero-point energy."]}], "thresholds": [{"bond dissociation energy at 0 K": "Rh(C5Me5)(CO) → Rh(C5Me5) + CO", "eV": {"ωB97M-V": 1.86, "PBE0-D3(BJ)": 2.2, "r²SCAN-D4": 2.5, "B2GP-PLYP-D3(BJ)": 2.55}, "agreement": "They agree on its sign, and span 0.69 eV (37% of ωB97M-V's).", "of_which_eV": {"zero-point": -0.11, "spin–orbit": 0.0}}, {"dissociative ionisation": "e⁻ + Rh(C5Me5)(CO) → Rh(C5Me5)⁺ + CO + 2 e⁻", "eV": {"ωB97M-V": 7.45, "PBE0-D3(BJ)": 7.71, "r²SCAN-D4": 7.93, "B2GP-PLYP-D3(BJ)": 7.96}, "agreement": "They agree on its sign, and span 0.51 eV (7% of ωB97M-V's).", "of_which_eV": {"zero-point": -0.1, "spin–orbit": 0.0}, "dissociation_energy_of_Rh(C5Me5)(CO)⁺_into_these_in_ωB97M-V_eV": 1.52}, {"dissociative ionisation": "e⁻ + Rh(C5Me5)(CO) → Rh(C5Me5) + CO⁺ + 2 e⁻", "eV": {"ωB97M-V": 16.08, "PBE0-D3(BJ)": 16.18, "r²SCAN-D4": 16.33, "B2GP-PLYP-D3(BJ)": 16.57}, "agreement": "They agree on its sign, and span 0.49 eV (3% of ωB97M-V's).", "of_which_eV": {"zero-point": -0.11, "spin–orbit": 0.0}, "dissociation_energy_of_Rh(C5Me5)(CO)⁺_into_these_in_ωB97M-V_eV": 10.14}, {"dissociative attachment": "e⁻ + Rh(C5Me5)(CO) → Rh(C5Me5)⁻ + CO", "eV": {"ωB97M-V": 1.38, "PBE0-D3(BJ)": 1.61, "r²SCAN-D4": 1.74, "B2GP-PLYP-D3(BJ)": 1.96}, "agreement": "They agree on its sign, and span 0.58 eV (42% of ωB97M-V's).", "of_which_eV": {"zero-point": -0.15, "spin–orbit": 0.0}, "dissociation_energy_of_Rh(C5Me5)(CO)⁻_into_these_in_ωB97M-V_eV": 2.58}, {"ion pair": "e⁻ + Rh(C5Me5)(CO) → Rh(C5Me5)⁻ + CO⁺ + e⁻", "eV": {"ωB97M-V": 15.59, "PBE0-D3(BJ)": 15.58, "r²SCAN-D4": 15.58, "B2GP-PLYP-D3(BJ)": 15.98}, "agreement": "They agree on its sign, and span 0.40 eV (3% of ωB97M-V's).", "of_which_eV": {"zero-point": -0.14, "spin–orbit": 0.0}}]}], "notes": ["In ωB97M-V the lowest dissociative ionisation here is e⁻ + Rh(C5Me5)(CO) → Rh(C5Me5)⁺ + CO + 2 e⁻, at 7.45 eV. It's the lowest in the other methods too.", "In ωB97M-V the lowest dissociative attachment here is e⁻ + Rh(C5Me5)(CO) → Rh(C5Me5)⁻ + CO, at 1.38 eV. Another is lower in r²SCAN-D4 and B2GP-PLYP-D3(BJ)."]}, "structures": [{"species": "Rh(C5Me5)(CO)", "spin": "singlet", "spins_relaxed": ["singlet", "triplet"], "electronic_energies_of_other_low_spins_over_this_one_eV": {"triplet": {"ωB97M-V": 0.11, "PBE0-D3(BJ)": 0.04, "r²SCAN-D4": -0.02, "B2GP-PLYP-D3(BJ)": 0.3}}, "in_ωB97X-D3(BJ)": {"parts": [{"part": "Rh", "count": 1, "Hirshfeld_charge_e": 0.2}, {"part": "C5Me5", "count": 1, "distances_Å": {"Rh–C": [2.079, 2.263, 2.263, 2.293, 2.294]}, "Hirshfeld_charge_e": -0.03}, {"part": "CO", "count": 1, "distances_Å": {"Rh–C": 1.847}, "Hirshfeld_charge_e": -0.16}], "angles_degrees": {"C–Rh–C5Me5": [137]}, "zero_point_energy_eV": 6.301, "atoms_Å": "Rh 0.000 0.000 0.000; C -2.261 2.208 0.413; C -1.921 0.755 0.247; C -2.024 0.015 -1.013; C -2.385 0.602 -2.345; C -1.737 -1.323 -0.703; C -1.656 -2.477 -1.661; C -1.603 -1.458 0.753; C -1.368 -2.765 1.453; C -1.806 -0.204 1.349; C -1.911 0.124 2.808; H -1.938 2.794 -0.459; H -1.776 2.631 1.304; H -3.352 2.336 0.525; H -1.971 1.614 -2.461; H -3.481 0.673 -2.461; H -2.000 -0.012 -3.172; H -2.576 -3.086 -1.623; H -0.815 -3.144 -1.418; H -1.523 -2.131 -2.695; H -2.289 -3.373 1.472; H -1.044 -2.612 2.492; H -0.596 -3.362 0.945; H -1.466 1.105 3.031; H -2.966 0.154 3.132; H -1.392 -0.623 3.426; C 1.033 1.530 0.042; O 1.663 2.496 0.070"}}, {"species": "Rh(C5Me5)(CO)⁺", "spin": "doublet", "⟨S²⟩_in_ωB97M-V": 0.76, "spins_relaxed": ["doublet", "quartet"], "starts_relaxed": {"by the learned potential": 28, "by DFT": 3}, "in_ωB97X-D3(BJ)": {"parts": [{"part": "Rh", "count": 1, "Hirshfeld_charge_e": 0.41, "Hirshfeld_spin": 0.58}, {"part": "C5Me5", "count": 1, "distances_Å": {"Rh–C": [2.14, 2.142, 2.187, 2.242, 2.243]}, "Hirshfeld_charge_e": 0.52, "Hirshfeld_spin": 0.34}, {"part": "CO", "count": 1, "distances_Å": {"Rh–C": 1.954}, "Hirshfeld_charge_e": 0.07, "Hirshfeld_spin": 0.07}], "angles_degrees": {"C–Rh–C5Me5": [131]}, "zero_point_energy_eV": 6.307, "atoms_Å": "Rh 0.000 0.000 0.000; C -0.959 -3.211 0.310; C -1.271 -1.767 0.542; C -0.900 -0.986 1.676; C -0.200 -1.473 2.905; C -1.476 0.362 1.507; C -1.446 1.444 2.540; C -2.192 0.384 0.274; C -2.985 1.525 -0.279; C -1.965 -0.888 -0.368; C -2.486 -1.280 -1.717; H -0.076 -3.532 0.878; H -0.783 -3.424 -0.754; H -1.811 -3.831 0.634; H 0.486 -2.300 2.679; H -0.948 -1.839 3.628; H 0.370 -0.671 3.394; H -2.293 1.308 3.233; H -1.538 2.440 2.086; H -0.523 1.415 3.134; H -4.047 1.406 -0.004; H -2.931 1.565 -1.376; H -2.642 2.489 0.120; H -1.853 -2.043 -2.191; H -3.498 -1.705 -1.615; H -2.555 -0.416 -2.393; C 1.579 0.791 0.836; O 2.437 1.240 1.420"}}, {"species": "Rh(C5Me5)(CO)⁻", "spin": "doublet", "⟨S²⟩_in_ωB97M-V": 0.75, "spins_relaxed": ["doublet", "quartet"], "starts_relaxed": {"by the learned potential": 24, "by DFT": 3}, "in_ωB97X-D3(BJ)": {"parts": [{"part": "Rh", "count": 1, "Hirshfeld_charge_e": 0.05, "Hirshfeld_spin": 0.72}, {"part": "C5Me5", "count": 1, "distances_Å": {"Rh–C": [2.288, 2.332, 2.333, 2.336, 2.336]}, "Hirshfeld_charge_e": -0.63, "Hirshfeld_spin": 0.16}, {"part": "CO", "count": 1, "distances_Å": {"Rh–C": 1.804}, "Hirshfeld_charge_e": -0.42, "Hirshfeld_spin": 0.12}], "angles_degrees": {"C–Rh–C5Me5": [151]}, "zero_point_energy_eV": 6.229, "atoms_Å": "Rh 0.000 0.000 0.000; C -2.552 2.155 0.426; C -2.158 0.714 0.258; C -2.117 -0.003 -0.987; C -2.445 0.565 -2.339; C -1.769 -1.352 -0.695; C -1.673 -2.482 -1.683; C -1.641 -1.484 0.738; C -1.390 -2.772 1.472; C -1.911 -0.216 1.327; C -1.989 0.091 2.796; H -2.233 2.756 -0.439; H -2.076 2.595 1.317; H -3.647 2.280 0.535; H -2.132 1.618 -2.416; H -3.531 0.523 -2.556; H -1.925 0.016 -3.139; H -2.630 -3.031 -1.782; H -0.906 -3.213 -1.383; H -1.396 -2.115 -2.683; H -2.323 -3.346 1.637; H -0.935 -2.588 2.457; H -0.699 -3.424 0.914; H -1.651 1.118 3.006; H -3.021 -0.008 3.188; H -1.346 -0.585 3.379; C 1.338 1.210 -0.015; O 2.190 2.023 -0.021"}}], "notes_on_the_results": {"doubts": ["ωB97M-V lies 0.34 eV outside the other functionals' range for Rh(C5Me5)(CO) → Rh(C5Me5) + CO (and over 0.3 eV for 1 more threshold), so the main value is unsure. In smaller compounds of transition metals where it did so, CCSD(T) usually lay towards the others.", "The methods disagree on the spin of Rh(C5Me5)(CO): the triplet is lower in r²SCAN-D4, by up to 0.02 eV. The relaxed Rh(C5Me5)(CO) is taken as the singlet in every method.", "In ωB97M-V, Rh(C5Me5)(CO) at the anion's structure is a mixture of spins (⟨S²⟩ is 0.61, against 0.00 for a pure singlet), and no energy is corrected for that.", "The run of Rh(C5Me5)(CO) at the anion's structure with spin–orbit coupling didn't converge in its own spin, so its values lack that shift."]}, "run_times": ["ωB97X-D3(BJ) relaxations of a neutral species, with its vibrations, and its single points in four functionals and with spin–orbit coupling, and its ions at that structure, its Hartree–Fock orbitals and its dipole in small fields, in PySCF, 2 runs (26 to 28 atoms): 2,702 to 2,906 s each on 16 vCPUs (AMD EPYC).", "search over the ions' shapes, conformers and spins, with the learned potential OrbMol-v2, 4 runs (3 to 28 atoms): 18 to 218 s each on 4 vCPUs (AMD EPYC).", "ωB97X-D3(BJ) relaxations of a cation, with its vibrations, and its single points in four functionals and with spin–orbit coupling, in PySCF, 2 runs (26 to 28 atoms): 1,688 to 1,833 s each on 16 vCPUs (AMD EPYC).", "ωB97X-D3(BJ) relaxations of an anion, with its vibrations, and its single points in four functionals and with spin–orbit coupling, in PySCF, 2 runs (26 to 28 atoms): 2,669 to 4,031 s each on 16 vCPUs (AMD EPYC, Intel Xeon).", "search over shapes, conformers and spins, with the learned potential OrbMol-v2 (3 atoms): 13 s on 4 vCPUs (AMD EPYC).", "ωB97X-D3(BJ) relaxations of a neutral species, with its vibrations, and its single points in four functionals and with spin–orbit coupling, and its ions at that structure, its Hartree–Fock orbitals and its dipole in small fields, in PySCF, 2 runs (2 to 3 atoms): 21 to 331 s each on 4 vCPUs (AMD EPYC).", "ωB97X-D3(BJ) relaxations of a cation, with its vibrations, and its single points in four functionals and with spin–orbit coupling, in PySCF, 2 runs (2 to 3 atoms): 26 to 246 s each on 4 vCPUs (AMD EPYC).", "ωB97X-D3(BJ) relaxations of an anion, with its vibrations, and its single points in four functionals and with spin–orbit coupling, in PySCF (3 atoms): 273 s on 4 vCPUs (AMD EPYC).", "ωB97X-D3(BJ) relaxations of a neutral species, with its vibrations, and its single points in four functionals and with spin–orbit coupling, and its ions at that structure, its Hartree–Fock orbitals and its dipole in small fields, in PySCF (25 atoms): 2,127 s on 8 vCPUs (AMD EPYC).", "ωB97X-D3(BJ) relaxations of a cation, with its vibrations, and its single points in four functionals and with spin–orbit coupling, in PySCF (25 atoms): 1,708 s on 8 vCPUs (AMD EPYC).", "ωB97X-D3(BJ) relaxations of an anion, with its vibrations, and its single points in four functionals and with spin–orbit coupling, in PySCF (25 atoms): 1,566 s on 8 vCPUs (AMD EPYC).", "ωB97X-D3(BJ) relaxations of an anion, in PySCF (2 atoms): 14 s on 4 vCPUs (AMD EPYC).", "a repeat of two charges' ωB97M-V single points, for the orbital between them, in PySCF (28 atoms): 624 s on 16 vCPUs (AMD EPYC)."]}